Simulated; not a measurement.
{"formula": "Sr2BN2I", "space_group": "P2_1/m", "property": "surface energy and band edges", "of": {"face": "(1 0 -1)", "termination": "2 I, with Sr at 1.34 Å beneath it as cut"}, "method": {"name": "r²SCAN on a slab, with HSE06 for the band edges that are marked so", "program": "dft", "known_error": "In our tests on ten faces, ionisation energies were on average 0.4 eV off in HSE06 and 0.8 in r²SCAN, and up to 1.1 and 1.7 too low (MgO), and seven faces' affinities 0.3 and 0.4 eV off on average, and up to 0.9 and 1.2; the surface energy is untested."}, "notes": ["The band edges are the crystal's own, and leave out the face's states in the gap.", "The cut breaks 17.1 Sr–I (3.52 to 3.65 Å) bonds per nm², for the two new faces together.", "The slab is bare and stoichiometric. A learned potential (PET-OMat) chose its cut and starting positions, from which r²SCAN relaxed it, with its middle held. A reconstruction may have been missed.", "The values leave out spin–orbit coupling.", "The remaining notes are on the crystal's structure and ground state.", "The gap in r²SCAN is typically 20 to 30% too narrow, by our tests."], "values": {"surface_energy_J_per_m2": 0.43, "ionisation_energy_eV": 5.35, "electron_affinity_eV": 2.33, "ionisation_energy_hse06_eV": 5.88, "electron_affinity_hse06_eV": 2.23, "gap_at_face_eV": 2.23, "filled_surface_states_above_valence_top_eV": 0.29, "empty_surface_states_below_conduction_bottom_eV": 0.51, "tensile_surface_stress_averaged_over_directions_N_per_m": -0.1, "outer_atoms_move_out_from_slab_middle_A": {"I": -0.1}}, "structure": {"cell": {"a": 10.323, "b": 4.225, "c": 13.294, "beta": 91.24}, "sites": [["Sr", "2e", 0.0756, 0.25, 0.4038], ["Sr", "2e", 0.1944, 0.25, 0.8842], ["Sr", "2e", 0.6044, 0.25, 0.3259], ["Sr", "2e", 0.6483, 0.25, 0.8699], ["B", "2e", 0.1613, 0.25, 0.6474], ["B", "2e", 0.5836, 0.25, 0.1043], ["N", "2e", 0.053, 0.25, 0.5904], ["N", "2e", 0.2694, 0.25, 0.7056], ["N", "2e", 0.4776, 0.25, 0.1606], ["N", "2e", 0.6955, 0.25, 0.0549], ["I", "2e", 0.0792, 0.25, 0.1419], ["I", "2e", 0.6529, 0.25, 0.5966]], "relaxed_in": "r²SCAN", "starting_structure": "a measured one from the Crystallography Open Database", "slab": {"atoms": 72, "thickness_A": 24.7, "surface_cell": {"a": 4.22, "b": 16.65, "gamma": 90.0}}}, "ground_state": {"method": "r²SCAN", "program": "dft", "energy_above_hull_meV_per_atom": 0, "magnetic_order": "none"}, "run_times": {"this_property": ["The learned potential PET-OMat, first guess at the structure, which DFT may not use (24 atoms): 8 s on 4 vCPUs (Intel Xeon).", "The learned potential PET-OMat, screening and relaxations of candidate slabs, 3 runs (at most 128 atoms): from 2.3 min (1 face) to 12 min (14 faces) on 16 vCPUs (AMD EPYC), summing to 18 min.", "r²SCAN relaxation in a fixed cell, 8 runs (cell with vacuum): from 14 s (24 atoms, 8 k-points, 6 steps) to 2.7 min (144 atoms, 4 k-points, 5 steps) on 16 vCPUs (AMD EPYC), summing to 6.3 min.", "r²SCAN single point, 8 runs: from 17 s (24 atoms, 6 k-points, cell with vacuum) to 33 s (48 atoms, 3 k-points, cell with vacuum) on 4 vCPUs (AMD EPYC), summing to 3.3 min.", "r²SCAN single point, 7 runs (cell with vacuum): from 16 s (96 atoms, 1 k-point) to 72 s (144 atoms, 4 k-points) on 16 vCPUs (AMD EPYC), summing to 3.9 min.", "r²SCAN single point with band energies, 4 runs (cell with vacuum): from 45 s (48 atoms, 10 k-points, bands at 21 k-points) to 5.4 min (144 atoms, 4 k-points, bands at 14 k-points) on 16 vCPUs (AMD EPYC), summing to 8.5 min.", "r²SCAN single point with band energies, 2 runs (24 atoms, 12 k-points, bands at 1 k-point): 15 to 20 s each on 4 vCPUs (AMD EPYC).", "HSE06 single point with band energies (24 atoms, 12 k-points, bands at 1 k-point): 20 s on 32 vCPUs (AMD EPYC).", "HSE06 single point, 4 runs (cell with vacuum): from 25 s (24 atoms, 6 k-points) to 85 s (48 atoms, 3 k-points) on 16 vCPUs (AMD EPYC), summing to 3.4 min.", "Together these used 11 vCPU-hours.", "These runs were for 4 cuts of its faces together."]}}